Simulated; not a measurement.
{"formula": "Mg6PdGa", "space_group": "I4/mmm", "property": "Bader charges", "method": {"name": "r²SCAN, with Bader's analysis of the density", "program": "our DFT code", "known_error": "In our tests on over 100 crystals, our DFT code's and VASP's mean charges of an element differed by 0.01 e in the median, and by about 0.3 e at most, in perchlorates, where our DFT code's match a calculation with all the electrons."}, "notes": ["Sites are numbered by element in the order of the structure's list, and are given only where an element's atoms differ by 0.05 e or more.", "A Bader charge is not an oxidation state: in a salt it's usually smaller, and in an alloy it also counts how the atoms share the space.", "Our own script averages the atoms' charges, and gives any maximum of the density on a bond between two like atoms of a non-metal or metalloid to those atoms.", "Electrons between the atoms, as in an electride, count as an atom's unless the density has a maximum there."], "values": {"mean_charges_e": {"Mg": 0.8, "Pd": -2.81, "Ga": -1.97}, "charges_of_unlike_sites_e": {"Mg1": -0.32, "Mg2": 1.35}, "mean_basin_volumes_Å3": {"Mg": 14.2, "Pd": 38.8, "Ga": 33.0}}, "structure": {"cell": {"a": 4.603, "c": 14.801}, "sites": [["Mg", "4e", 0, 0, 0.2476], ["Mg", "8g", 0, 0.5, 0.1067], ["Pd", "2a", 0, 0, 0], ["Ga", "2b", 0, 0, 0.5]], "relaxed_in": "r²SCAN", "starting_structure": "a calculated one from the Alexandria database"}, "ground_state": {"method": "r²SCAN", "program": "our DFT code", "energy_above_hull_meV_per_atom": 60, "magnetic_order": "none"}, "run_times": {"this_property": ["Our DFT code, r²SCAN single point with Bader charges (8 atoms, 576 k-points): 36 s on 4 vCPUs (Intel Xeon)."]}}